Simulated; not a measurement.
{"formula": "SrSeO4", "space_group": "P2_1/c", "property": "point defect", "of": {"defect": "Y on Sr's site"}, "method": {"name": "HSE06 supercell at one k-point, with the atoms held where r²SCAN left them after a search in PBEsol, and corrected for its size", "program": "VASP 6.6.1, with our DFT code for the band gap and the permittivities, and pydefect 0.10.1 for the correction"}, "notes": ["Charges from +1 to −1 were calculated, in a supercell of 72 atoms whose images lie 10.1 Å apart. There, at one mean-value k-point, away from Γ, VASP relaxed eleven defect structures with PBEsol, and then, with r²SCAN, the best at each charge that the defect held. A relaxation stops, often at its first step in the second functional, once it is predicted to gain under 4 meV more in the first or 8 meV in the second, and that gain is counted. One that runs out of steps may have up to 50 meV left. The size correction (after Kumagai and Oba) uses a static permittivity of 7.4 to 9.6 by axis.", "This Y has its usual valence at a charge of +1, so at −1 the last electrons may be trapped on the host's atoms beside it. Only the nearest neighbours are listed, so longer bonds may be left out.", "The remaining notes are on the crystal's structure and ground state.", "The gap in r²SCAN is typically 20 to 30% too narrow, by our tests."], "caution": "Some of these results are doubtful; see the notes after them.", "values": {"host_band_gap_eV": 5.96, "stable_charges": [1, -1], "transition_levels": [{"charges": "+1/-1", "above_valence_band_eV": 4.45, "below_conduction_band_eV": 1.51}]}, "structure": {"cell": {"a": 6.871, "b": 7.355, "c": 8.665, "beta": 127.03}, "sites": [["Sr", "4e", 0.1787, 0.1567, 0.2795], ["Se", "4e", 0.3085, 0.665, 0.1935], ["O", "4e", 0.1165, 0.6621, 0.6148], ["O", "4e", 0.1913, 0.5047, 0.2469], ["O", "4e", 0.3287, 0.6099, 0.0194], ["O", "4e", 0.4108, 0.2152, 0.1241]], "relaxed_in": "r²SCAN", "starting_structure": "a measured one from the Crystallography Open Database"}, "ground_state": {"method": "r²SCAN", "program": "our DFT code", "energy_above_hull_meV_per_atom": 0, "magnetic_order": "none"}, "notes_on_the_results": {"notes": ["VASP then ran HSE06 on three of the defect's structures and on the perfect cell, with the atoms held. Those are the states that were stable in r²SCAN or might become so, and the hybrid hasn't tested any other charge. The valence-band top is the perfect cell's highest level, moved by r²SCAN's step from its k-point to the true top, and the gap of 6.0 eV is HSE06's by our DFT code.", "As the Fermi level rises through the gap, the defect's charge goes from +1 to −1. (+1/−1) lies 4.45 eV above the valence-band top and 1.51 eV below the conduction-band bottom. It takes more than one electron at once (negative U), and there the charge 0 lies 0.27 eV higher.", "Counting from the valence-band top, the study from r²SCAN's energies, in the same gap, has (+1/−1) at 4.31 eV.", "At a charge of +1, it has 9 O at 2.37 to 3.01 Å, where Sr had 9 O at 2.57 to 2.99 Å. At a charge of −1, it has 8 O at 1.99 to 2.78 Å, where Sr had 9 O at 2.57 to 2.99 Å (of which 1 O is now 3.26 Å away), and lies 0.3 Å off the site, and 2 O atoms have moved 0.6 to 0.8 Å off their sites.", "At a charge of −1, HSE06 leaves a force of 1.0 eV/Å, net of any in the perfect cell, on an atom, so that state might gain up to some tenths of an eV by relaxing.", "HSE06 often makes so wide a gap too narrow, by a few tenths of an eV or, in the widest, by over 2 eV, so levels may lie further from one edge or both than is given, and one just inside the true gap may be missed."], "on_the_method": {"known_error": "Twenty donors' levels were 0.13 eV from measured ones on average, but the eight deeper than 0.1 eV were 0.3 off and the worst 1.2."}}, "run_times": {"this_property": ["Our DFT code, r²SCAN single point (24 atoms, 36 k-points): 11 s on 4 vCPUs (AMD EPYC).", "Our DFT code, HSE06 single point with band energies (24 atoms, 20 k-points, bands at 1 k-point): 1.7 min on 16 vCPUs (Intel Xeon).", "Our DFT code, r²SCAN single point with band energies (24 atoms, 60 k-points, bands at 4 k-points): 24 s on 4 vCPUs (Intel Xeon Platinum 8488C).", "Our DFT code, r²SCAN DFPT Γ-point phonons, permittivity and Born charges with their ground state (24 atoms, 36 k-points, further k-points of its own for the field's response): 53 s on 16 vCPUs (AMD EPYC).", "pydefect, finite-size charge corrections, 12 runs: 2 to 4 s each on 4 vCPUs, summing to 37 s.", "Its runs, timed or not, include those on the perfect crystal, and the semilocal search for the defect's structures."]}}